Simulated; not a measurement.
{"formula": "Pr2O2Te", "space_group": "I4/mmm", "property": "point defect", "of": {"defect": "N on O's site"}, "method": {"name": "r²SCAN supercell at one k-point, searched from several starting structures in PBEsol, relaxed in VASP, given its energies by single points in our DFT code, corrected for its size, and set against HSE06's band edges", "program": "VASP 6.6.1 for the supercells' structures, with our DFT code for their energies, our DFT code for the band edges and the permittivity, and pydefect 0.10.1 for the correction", "known_error": "Twenty-four acceptors' levels were 0.26 eV from measured ones on average, and mostly too deep; formation energies were 0.5 eV off for Schottky and Frenkel pairs, nearly all in halides, and a like calculation of neutral oxygen vacancies was 0.8 eV off. All those tests but the oxygen vacancies' had VASP's energies for the supercells, and not our DFT code's. The cells weren't relaxed again in our DFT code, which would usually change the energies only slightly."}, "notes": ["Charges from +1 to −1 were calculated, in a supercell of 60 atoms whose images lie 11.6 Å apart. There, at one mean-value k-point, away from Γ, VASP relaxed nine defect structures with PBEsol, and then, with r²SCAN, the best at each charge that the defect held. A relaxation stops, often at its first step in the second functional, once it is predicted to gain under 4 meV more in the first or 8 meV in the second, and that gain is counted. One that runs out of steps may have up to 50 meV left. The size correction (after Kumagai and Oba) uses a static permittivity of 14 to 23 by axis.", "The competing phases have Pr only as trivalent, so a real phase with another valence could raise the defect's least cost.", "A real Pr ion may take a hole itself, and turn tetravalent, so a state or level that has holes on other atoms may not be real.", "Only the nearest neighbours are listed, so longer bonds may be left out.", "The remaining notes are on the crystal's structure and ground state.", "Pr is calculated as trivalent, with its 4f electrons held in the core, so their moment and levels are left out. Its PAW file is pslibrary's, regenerated with an added f projector that was set by agreement with VASP.", "Pr's filled 4f level can really lie above the anions' bands, and narrow the gap greatly.", "The gap in r²SCAN is usually too narrow, unless a real 4f level lies inside it.", "With spin–orbit coupling a gap in r²SCAN is usually too narrow, so it needn't be nearer the real one than the gap without.", "The ground state's values with spin–orbit coupling are our DFT code's without it, plus the changes that VASP finds in r²SCAN, since our DFT code can't add it with our PAW files that hold 4f electrons in the core."], "caution": "Some of these results are doubtful; see the notes after them.", "values": {"host_band_gap_eV": 2.36, "stable_charges": [0, -1], "further_charges_may_be_stable": true, "transition_levels": [{"charges": "0/-1", "above_valence_band_eV": null, "below_conduction_band_eV": null}], "formation_energy_with_fermi_level_at_valence_band_top_eV": {"0": null, "-1": 1.6}, "formation_energy_with_fermi_level_in_mid_gap_eV": 0.42, "growth_for_these_energies": {"favours_the_defect": "most", "chemical_potentials_from_elements_at_0_K_eV": {"N": -1.03, "O": -4.91}, "in_equilibrium_with": ["N₂ gas at 1000 K and 1 bar", "solid PrN from the Materials Project", "solid Pr₄N₂Te₃ from the Materials Project"]}}, "structure": {"cell": {"a": 4.097, "c": 13.063}, "sites": [["Pr", "4e", 0, 0, 0.3406], ["O", "4d", 0, 0.5, 0.25], ["Te", "2a", 0, 0, 0]], "relaxed_in": "r²SCAN", "starting_structure": "a measured one from the Crystallography Open Database"}, "ground_state": {"method": "r²SCAN", "program": "our DFT code", "energy_above_hull_meV_per_atom": 0, "magnetic_order_without_4f_moments": "none"}, "notes_on_the_results": {"notes": ["Aligned by the mean electrostatic potential, HSE06's valence-band top lies 0.27 eV below r²SCAN's, and its conduction-band bottom 0.03 eV above r²SCAN's, whose gap is 2.06 eV with the supercell's settings. These values leave out spin–orbit coupling, which narrows the ground state's gap by 0.12 eV. The 4f electrons of Pr are held in the core, so any band edge, level or trapping that they would bring is left out. Unless it is said below, a deep level stays put while those edges move, so its depth changes by that edge's shift.", "The formation energies and levels are from single points in our DFT code with r²SCAN, at the same k-point, on the structures that VASP relaxed: the perfect cell's and the defect's at charges of +1 and −1. The elements' energies are our DFT code's too, as the chemical potentials are. The structures, the spins, the orbitals that decide which states count, the trapped hole's binding and the band masses are VASP's. So are r²SCAN's own gap and band edges above. Our DFT code holds the 4f electrons of Pr in the core too, with an f projector that was set by agreement with VASP.", "The level (0/−1) isn't settled: at a charge of 0, the search for a trapped hole found only one that has at most a quarter of its orbital on any one atom, and whose depth this method can't give. It isn't known whether the defect can turn positive.", "At a charge of −1, it has 4 Pr at 2.31 Å, where O had 4 Pr at 2.37 Å.", "These further numbers aren't settled. At a charge of 0 the search for a trapped hole found one that is bound by 0.29 eV, but only 24% of it lies on its leading atom. The distortion that traps the hole costs 0.39 eV, so that its light would peak at 1.69 eV.", "These numbers aren't settled, and are only for information. With the Fermi level at the valence-band top, the formation energy came out at 1.58 eV or less at a charge of 0. A bound isn't a run's energy, but that of the next charge with a weakly bound carrier added.", "With the Fermi level at the valence-band top, the formation energy is 2.78 eV at a charge of +1. By these runs that charge is never stable, and in a larger cell the defect may not keep it.", "N₂ and O₂ are taken as no richer than at 1000 K and 1 bar, and all else is at 0 K. With the Fermi level less than 0.76 eV below the conduction-band bottom its energy is below zero, so it would form until it had pushed the Fermi level back.", "The remaining notes are on the crystal's structure and ground state.", "The ground state's band edges weren't searched for again with spin–orbit coupling, so its gap with that may be too wide."]}, "run_times": {"this_property": ["Our DFT code, r²SCAN single point (5 atoms, 100 k-points): 9 s on 4 vCPUs (Intel Xeon).", "Our DFT code, HSE06 single point with band energies (5 atoms, 147 k-points, bands at 4 k-points): 44 s on 16 vCPUs (AMD EPYC).", "Our DFT code, r²SCAN single point with band energies (5 atoms, 147 k-points, bands at 4 k-points): 11 s on 4 vCPUs (Intel Xeon).", "Our DFT code, r²SCAN DFPT Γ-point phonons, permittivity and Born charges with their ground state (5 atoms, 147 k-points, 256-point k-mesh for the field's response in a reduced basis, 1,872-point k-mesh for the sum of the electric susceptibility): 3.2 min on 4 vCPUs (Intel Xeon).", "pydefect, finite-size charge corrections, 11 runs: 2 to 4 s each on 4 vCPUs (Intel Xeon), summing to 33 s.", "Our DFT code, r²SCAN single point, 3 runs (60 atoms, 1 k-point): from 29 s (charged cell) to 54 s on 16 vCPUs (Intel Xeon), summing to 2.0 min.", "Its runs, timed or not, include those on the perfect crystal, and any on an element, but not those behind its hull of competing phases."]}}